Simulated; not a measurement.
{"formula": "NpOs2Si2", "space_group": "I4/mmm", "property": "orbital make-up of the electronic states", "method": {"name": "r²SCAN, with Löwdin's projections of the states", "program": "our DFT code", "known_error": "In our tests on 61 crystals, our DFT code and VASP agreed within 0.05 eV on a centre and 1 point on a share nine times in ten, but another choice of orbitals often changes a share by 10 to 60% of itself, and typically moves a centre by 0.1 eV, or by 0.3 for an early metal's d and 0.7 for a metal's p."}, "notes": ["Our DFT code projects the states on free atoms' orbitals, made orthogonal by Löwdin's method, and our own script averages over energy, so counts and shares are approximate.", "A shell's centre is the mean energy of the middle 80% of its filled states, over all its element's atoms, and its marks are the means around their 10% and 90% points. Its count includes its share of the bonds, so a formally empty shell has one too.", "Energies are from the Fermi level, and states are counted down to −12 eV, or −17 for Np 6d and Si 3p. A shell may have gaps between its marks, so its centre is a mean and needn't be a level. Weight in a distant band can pull a mark far out, and the centre too.", "In reality the 5f states of Np are much changed by spin–orbit coupling and by correlation, which are left out, so their figures are only a rough guide.", "Densities of states are of both spins, and are converged to about 5%, except beside narrow peaks and in dips. Those at the Fermi level are averaged over about 0.1 eV, so beside a steep edge they take in its tail.", "The rest of the states lies in shells that aren't named, such as most elements' outer s, or in no orbital, as between the atoms. Most metals' empty p shells aren't projected on, so their neighbours' counts and shares take in part of that weight.", "The d shell of Np is wide enough to take in part of the neighbours' states, so its weight in the filled states and at the Fermi level can be too high.", "These states are calculated without spin–orbit coupling, which would split Os 5d.", "The remaining notes are on the crystal's structure and ground state.", "A partly filled 5f shell has several states in r²SCAN, and a calculation can end in one that is up to 0.1 eV per atom above the lowest, with another gap and another ranking of the magnetic orders. In our tests, r²SCAN's volumes for metals with moments on uranium, plutonium or americium ran from 6% too small to 15% too large.", "The ground state's moments on neptunium are the spins alone, without the orbital moments that spin–orbit coupling brings. The real moments on neptunium, and their order, may be quite different, and in many such metals they vanish.", "DFT can miss strong correlation in the 5f bands of neptunium, so the real states at the Fermi level may be quite different.", "r²SCAN can give a metal moments that are too large, or that the real one lacks, and can choose the wrong order."], "values": {"filled_shells": {"Np 6d": {"electrons_per_atom": 2.5, "centre_eV": -3.31, "lower_mark_eV": -8.6, "upper_mark_eV": -0.6}, "Np 5f": {"electrons_per_atom": 4.0, "centre_eV": -0.97, "lower_mark_eV": -2.2, "upper_mark_eV": -0.5}, "Os 5d": {"electrons_per_atom": 7.2, "centre_eV": -2.83, "lower_mark_eV": -5.7, "upper_mark_eV": -0.8}, "Si 3p": {"electrons_per_atom": 2.7, "centre_eV": -4.04, "lower_mark_eV": -6.7, "upper_mark_eV": -1.4}}, "states_at_the_fermi_level_per_eV_per_atom": 0.48, "mean_states_per_eV_per_atom_in_ranges_from_the_fermi_level": {"−1.5 to 0 eV": 1.09, "−0.3 to 0 eV": 0.53, "0 to 0.3 eV": 0.47, "0 to 1.5 eV": 0.7}, "shares_at_the_fermi_level_percent": {"Os 5d": 44, "Np 5f": 21, "Np 6d": 13, "Si 3p": 11, "the rest": 11}, "states_at_the_fermi_level_per_eV_per_atom_of_its_element": {"Np 6d": 0.32, "Np 5f": 0.49, "Os 5d": 0.52, "Si 3p": 0.13}}, "structure": {"cell": {"a": 4.183, "c": 9.662}, "sites": [["Np", "2a", 0, 0, 0], ["Os", "4d", 0, 0.5, 0.25], ["Si", "4e", 0, 0, 0.3699]], "relaxed_in": "r²SCAN", "starting_structure": "a calculated one from the Materials Project"}, "ground_state": {"method": "r²SCAN", "program": "our DFT code", "energy_above_hull_meV_per_atom": 0, "magnetic_order": "ferromagnetic", "kind_of_order_is_decided_in_this_method": false}, "notes_on_the_results": {"notes": ["Within 1.5 eV of the Fermi level the density of states, per eV and atom and averaged over about 0.1 eV, is highest (1.93) at +1.20 eV. It stays above half of that from +1.07 to +1.38 eV. Within 1.5 eV of the Fermi level it is lowest (0.34) at +0.75 eV."]}, "run_times": {"this_property": ["Our DFT code, r²SCAN single point with density of states (10 atoms, 294 k-points, 1,859-point k-mesh for the density of states, spin-polarised): 63 s on 16 vCPUs (AMD EPYC)."]}}